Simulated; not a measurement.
{"formula": "BaRh2B2", "space_group": "I4/mmm", "property": "Seebeck coefficient against doping and temperature", "of": {"carriers": "electrons"}, "method": {"name": "Boltzmann equation at a constant relaxation time, on r²SCAN's bands with spin–orbit coupling", "program": "The DFT code and BoltzTraP2 26.3.1", "known_error": "In our tests on six undoped semimetals at 300 K, it had the wrong sign in four, and missed the measured coefficients by 9 to 177 μV/K. In later tests with the DFT code on ScAs and WSi₂, whose bands overlap by over 1 eV, it had the right signs, and missed their small coefficients by up to 7 μV/K. Our only test on a doped crystal whose bands overlap by over 0.1 eV in r²SCAN was Cu₃SbSe₄, which is really a semiconductor, and there it missed measured coefficients by up to 340 μV/K."}, "notes": ["Each mass is that of one parabolic band with as many electrons and the same conductivity or Seebeck coefficient. Those are of the electrons alone, and count the undoped crystal's own among them.", "The values without an axis are for grains of all orientations side by side.", "While one sign of carrier conducts, the coefficient depends on how the relaxation time changes with energy, and not on its length. The second set of values has scattering in proportion to the density of states, which in doped crystals missed measurements by more, nearly always falling short, and sometimes had the wrong sign. Among undoped semimetals it had the measured sign in CoSi, NbP, NbAs, TaAs and ScAs, but on r²SCAN's bands not in Fe₂VAl.", "Doping only moves the Fermi level in the static crystal's bands, which is crude at 10²¹ per cm³. Phonon drag and polarons are left out, and whether the crystal can be so doped or so heated isn't calculated."], "caution": "Some of these results are doubtful; see the notes after them.", "values": {"net_doping_per_cm3": [1e+18, 1e+19, 1e+20, 1e+21], "seebeck_coefficient_microvolt_per_K": {"300 K": [14, 14, 14, 4], "600 K": [18, 18, 17, 4], "900 K": [16, 16, 15, 3]}, "seebeck_coefficient_with_scattering_by_density_of_states_microvolt_per_K": {"300 K": [5, 5, 6, 13], "600 K": [14, 14, 14, 15], "900 K": [17, 17, 17, 16]}, "seebeck_coefficient_by_axis_microvolt_per_K": {"a": {"300 K": [20, 21, 21, 10], "600 K": [28, 28, 28, 14], "900 K": [30, 30, 29, 16]}, "c": {"300 K": [-12, -12, -12, -13], "600 K": [-27, -27, -27, -29], "900 K": [-43, -43, -43, -43]}}, "conductivity_over_relaxation_time_1e18_per_ohm_m_s": {"300 K": [190, 190, 190, 170], "600 K": [200, 200, 200, 180], "900 K": [210, 210, 210, 200]}, "conductivity_over_relaxation_time_by_axis_1e18_per_ohm_m_s": {"a": {"300 K": [240, 240, 230, 190], "600 K": [240, 240, 240, 210], "900 K": [250, 250, 250, 230]}, "c": {"300 K": [110, 110, 110, 130], "600 K": [110, 110, 110, 130], "900 K": [110, 110, 120, 130]}}, "undoped_seebeck_coefficient_microvolt_per_K": {"300 K": 14, "600 K": 18, "900 K": 16}, "undoped_seebeck_coefficient_with_scattering_by_density_of_states_microvolt_per_K": {"300 K": 5, "600 K": 14, "900 K": 17}, "undoped_seebeck_coefficient_by_axis_microvolt_per_K": {"a": {"300 K": 20, "600 K": 28, "900 K": 30}, "c": {"300 K": -12, "600 K": -27, "900 K": -43}}, "undoped_conductivity_over_relaxation_time_1e18_per_ohm_m_s": {"300 K": 190, "600 K": 200, "900 K": 210}, "undoped_conductivity_over_relaxation_time_by_axis_1e18_per_ohm_m_s": {"a": {"300 K": 240, "600 K": 240, "900 K": 250}, "c": {"300 K": 110, "600 K": 110, "900 K": 110}}, "undoped_carriers_of_each_sign_per_cm3": {"300 K": 1e+21, "600 K": 1.1e+21, "900 K": 1.3e+21}, "fermi_level_above_the_conduction_band_bottom_eV": {"300 K": [0.54, 0.54, 0.55, 0.62], "600 K": [0.54, 0.54, 0.55, 0.62], "900 K": [0.54, 0.54, 0.55, 0.61]}, "conductivity_mass_in_electron_masses": {"300 K": [0.37, 0.37, 0.38, 0.41], "600 K": [0.38, 0.38, 0.39, 0.42], "900 K": [0.4, 0.4, 0.41, 0.44]}, "seebeck_mass_in_electron_masses": {"300 K": [0.83, 0.83, 0.86, 1.4], "600 K": [1.0, 1.0, 1.1, 1.4], "900 K": [1.1, 1.1, 1.1, 1.3]}, "overlap_of_these_bands_eV": 0.96}, "structure": {"cell": {"a": 3.909, "c": 11.441}, "sites": [["Ba", "2a", 0, 0, 0], ["Rh", "4d", 0, 0.5, 0.25], ["B", "4e", 0, 0, 0.3172]], "relaxed_in": "r²SCAN", "starting_structure": "a measured one from the Crystallography Open Database"}, "ground_state": {"method": "r²SCAN", "program": "dft", "energy_above_hull_meV_per_atom": 0, "magnetic_order": "none"}, "notes_on_the_results": {"notes": ["The undoped crystal's own electrons and holes change the coefficient by 10 μV/K or more up to 10²¹ per cm³ at 300 K, up to 10²¹ at 600 K and up to 10²¹ at 900 K, and the second set's often at heavier doping and lower temperature too. Those values, of which some even have their sign reversed, hang on the overlap, and on giving electrons and holes the same relaxation time. r²SCAN can close a real gap.", "The bands have an overlap of 0.96 eV, against an overlap of 0.90 eV without spin–orbit coupling. A narrow gap or an overlap can change much with the method, and these results with it.", "Within 0.3 eV of their bottom, the conduction bands have minima at a point near k = (0.4, 0.39, 0.01) (4 valleys). Here k is in the reciprocal axes of the conventional cell. Valleys with a barrier of under 15 meV between them count as one.", "BoltzTraP2 interpolated the bands from 825 k-points that symmetry leaves distinct, and misses further points in and around the overlap by about 1 meV.", "If the real crystal has a gap, even HSE06 may leave it too narrow or closed, since the structure was relaxed without one, which can move the bonds that set it.", "The undoped values hang on the overlap, and the coefficient above all on the assumption that electrons and holes have the same relaxation time.", "No doping that was calculated gives the coefficient the carriers' own sign, so they have no power factor.", "The remaining notes are on the crystal's structure and ground state.", "Learned potentials relaxed some other structures of this formula and put them higher, and DFT didn't calculate them, so one may still be lower."]}, "run_times": {"this_property": ["r²SCAN+SOC single point with band energies, 4 runs (5 atoms, 576 k-points): from 10 s (bands at 60 k-points) to 24 s (bands at 275 k-points) on 16 vCPUs (AMD EPYC), summing to 73 s.", "BoltzTraP2, band interpolation and Boltzmann transport (5 atoms, 8 bands, 825 irreducible k-points): 44 s on 4 vCPUs (AMD EPYC).", "BoltzTraP2, band interpolation and search for valleys (5 atoms, 8 bands, 825 irreducible k-points): 37 s on 4 vCPUs (AMD EPYC).", "Together these used 25 vCPU-minutes."]}}